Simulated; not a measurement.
{"formula": "Y6As3TeS2", "space_group": "C2/m", "property": "relaxed structure and formation energy", "method": {"name": "r²SCAN", "program": "dft", "known_error": "On compounds other than oxides and halides in our tests, it missed measured formation enthalpies by 0.06 eV per atom and volumes by 1.6% on average. Its competing phases and elements may have used any of our builds. Put on one zero, their energies agreed within 0.13 meV per atom in nine of ten, but about one magnetic run in fifty ended in another state."}, "notes": ["A learned potential took the relaxation's first steps, and DFT finished it. No distortion of lower symmetry was looked for, except any that an order of spins or orbitals brings, so the crystal may be unstable against one.", "The values with spin–orbit coupling rest on a further run, with no atom moved. All the others leave it out.", "The hull is built from a list of measured and predicted phases of these elements, in the same method. Most of those were relaxed by a learned potential and then loosely by DFT, which in a few left the potential's cell as it was.", "In our tests the cohesive energies of 22 transition metals missed by 0.4 eV per atom on average, and a compound carries its elements' errors in proportion.", "The states at the Fermi level are averaged over about 0.1 eV.", "A label such as Y1 counts that element's sites, in the structure's order.", "The formation energy is relative to hcp Y (ferromagnetic in r²SCAN, unlike the real metal; the moments lower that metal by about 40 meV per Y atom), black As (not its usual form), trigonal Te and orthorhombic S₈.", "Our list of phases has no other structure of this formula, so none was compared."], "structure": {"cell": {"a": 17.846, "b": 4.091, "c": 8.218, "beta": 103.29}, "sites": [["Y", "4i", 0.1671, 0, 0.0845], ["Y", "4i", 0.1752, 0, 0.5874], ["Y", "4i", 0.4983, 0, 0.2283], ["As", "2a", 0, 0, 0], ["As", "4i", 0.3361, 0, 0.6681], ["Te", "2c", 0, 0, 0.5], ["S", "4i", 0.3313, 0, 0.1642]], "relaxed_in": "r²SCAN", "before_relaxation": {"source": "a calculated one from the Alexandria database", "space_group": "C2/m", "cell": {"a": 17.886, "b": 4.102, "c": 8.234, "beta": 103.26}, "sites": [["Y", "4i", 0.1677, 0, 0.0839], ["Y", "4i", 0.1756, 0, 0.5882], ["Y", "4i", 0.4975, 0, 0.2282], ["As", "2a", 0, 0, 0], ["As", "4i", 0.3367, 0, 0.6683], ["Te", "2c", 0, 0, 0.5], ["S", "4i", 0.3314, 0, 0.1647]]}}, "values": {"formation_energy_eV_per_atom": -1.934, "energy_above_hull_meV_per_atom": 38, "cohesive_energy_eV_per_atom": 5.39, "band_gap_eV": 0.0, "states_at_fermi_level_per_eV_per_atom": 0.33, "unenhanced_sommerfeld_coefficient_mJ_per_K2_per_mol_of_atoms": 0.78, "density_g_per_cm3": 5.4, "volume_Å3_per_atom": 24.33, "magnetic_order": "none", "formation_energy_with_spin_orbit_eV_per_atom": -1.933, "band_gap_with_spin_orbit_eV": 0.0, "states_at_fermi_level_with_spin_orbit_per_eV_per_atom": 0.33, "dimensions_of_bonding": 3, "is_polar": false, "nearest_neighbours_Å": {"Y–As": 2.78, "Y–S": 2.85, "Y–Te": 3.02}, "neighbours": {"Y1": "3 S (1 at 2.85 and 2 at 2.90 Å) and 3 As (2 at 2.89 and 1 at 2.90 Å) [YS₃As₃ octahedron]", "Y2": "3 As (1 at 2.79 and 2 at 2.91 Å), 2 S at 2.91 Å and 1 Te at 3.04 Å [YAs₃S₂Te octahedron, angles 86 to 94°]", "Y3": "3 As (2 at 2.78 and 1 at 2.88 Å), 1 S at 2.91 Å and 2 Te at 3.02 Å [YAs₃STe₂ octahedron, angles 85 to 95°]", "As1": "6 Y (4 at 2.78 and 2 at 2.90 Å)", "As2": "6 Y at 2.79 to 2.91 Å", "Te": "6 Y (4 at 3.02 and 2 at 3.04 Å)", "S": "6 Y (1 at 2.85, 2 at 2.90 and 3 at 2.91 Å)"}, "shortest_distances_of_other_pairs_Å": {"Y–Y": 3.77}, "lowest_mixture_of_other_formulas": [{"formula": "Y3As2S", "space_group": "Immm", "share_of_atoms": 0.333, "formation_energy_eV_per_atom": -2.009, "structure_is_from": "Alexandria"}, {"formula": "Y3AsS2", "space_group": "Immm", "share_of_atoms": 0.333, "formation_energy_eV_per_atom": -2.14, "structure_is_from": "Alexandria"}, {"formula": "Y2AsTe", "space_group": "P6_3/mmc", "share_of_atoms": 0.333, "formation_energy_eV_per_atom": -1.769, "structure_is_by_analogy": true}], "energy_above_that_mixture_meV_per_atom": 38}, "notes_on_the_results": {"notes": ["Through its 3 As and 3 S, Y1 shares edges with 12 Y, and corners with 6 Y (Y–S/As–Y 175 to 180°). Through its 3 As, 1 Te and 2 S, Y2 shares edges with 12 Y, and corners with 6 Y (Y–As/S/Te–Y 175 to 180°). Through its 3 As, 2 Te and 1 S, Y3 shares edges with 12 Y, and corners with 6 Y (Y–As/S/Te–Y 177 to 180°).", "No lower state came from starting with parallel spins."]}, "run_times": {"relaxation_and_ground_state": ["The learned potential PET-MAD, first guess at the structure, which DFT may not use (12 atoms): 10 s on 4 vCPUs (AMD EPYC).", "r²SCAN single point, 2 runs (12 atoms): 13 s (135 k-points, light settings) and 19 s (36 k-points, spin-polarised) on 4 vCPUs (AMD EPYC).", "r²SCAN single point, 3 runs (12 atoms): from 9 s (135 k-points, spin-polarised, light settings) to 11 s (288 k-points) on 16 vCPUs (AMD EPYC), summing to 31 s.", "r²SCAN relaxation (12 atoms, 162 k-points, 4 steps): 14 s on 16 vCPUs (AMD EPYC).", "r²SCAN single point with band energies (12 atoms, 160 k-points, bands at 225 k-points): 16 s on 16 vCPUs (AMD EPYC).", "r²SCAN single point with density of states (12 atoms, 80 k-points, 640-point k-mesh for the density of states): 15 s on 16 vCPUs (AMD EPYC).", "r²SCAN+SOC single point with density of states (12 atoms, 80 k-points, 640-point k-mesh for the density of states): 46 s on 16 vCPUs (AMD EPYC).", "Together these used 35 vCPU-minutes."]}}